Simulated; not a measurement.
{"material": "rutile TiO₂ with 2 Al for Ti and 1 O vacancy in 8 formula units, in the lowest arrangement found, as a (110) film strained 50% of the way to the lattice of RuO₂", "wanted": "its permittivity, soft modes and gap, as a capacitor's dielectric", "series": ["rutile TiO₂ with n times 2 Al for Ti and 1 O vacancy, in the lowest arrangement found, as a (110) film strained 50% of the way to the lattice of RuO₂: the share changes", "rutile TiO₂ with 2 Al for Ti and 1 O vacancy in 8 formula units, in the lowest arrangement found, as a (hkl) film strained 50% of the way to the lattice of RuO₂: the film's plane changes", "rutile TiO₂ with 2 Al for Ti and 1 O vacancy in 8 formula units, in the lowest arrangement found, as a (110) film strained 50% of the way to the lattice of an electrode: the electrode changes", "rutile TiO₂ with 2 Al for Ti and 1 O vacancy in 8 formula units, in the lowest arrangement found, as a (110) film strained towards the lattice of RuO₂: the share of the misfit changes"], "method": "Plane-wave PAW DFT in VASP 6.6.1 (a patched build, r10), at 0 K and without spin, in a neutral periodic cell, Ti₆Al₂O₁₅. It has a cutoff of 600 eV, mostly the GW potentials, a correction for Pulay stress, and 16 k-points, moved a quarter of a step off Γ. The learned potential PET-MAD relaxed all 16 distinct arrangements of the added and missing atoms, and the film keeps the stress-free cell's. It then searched for distortions from 33 shaken starts, and PBEsol relaxed its lowest 2 minima and went on from the lowest. The arrangements had two searches, of which the second and longer favoured symmetric ones, and replaced the first only if PBEsol put it 3 meV per formula unit lower. As the cell repeats, its added Al atoms form endless sheets of sites under 4.7 Å apart. Each functional relaxed the atoms and the lattice itself, and went on downhill wherever a vibration at Γ was unstable, alone or with a strain, whose stiffness was taken from the learned potential. So only distortions with this cell's period were tried. The film is a bulk cell with no surfaces, which can stretch and shear out of its plane. Its strain is counted from the stress-free cell's lattice in the same functional, with the shear that its dopants' order gives it, and is positive in tension. The electrode gives only its lattice, which is relaxed in that functional without spin. The misfit is between the two crystals' lattices, each averaged to its ideal phase's symmetry. Force constants are by central differences: along all 66 directions in PBEsol, and along the soft and polar ones (9 in r²SCAN+rVV10 and 9 in the LDA) in the others, with PBEsol's between the rest. Optical permittivities and Born charges are by perturbation theory, which VASP doesn't have for meta-GGAs. So each permittivity that is labelled r²SCAN+rVV10 has that functional's structure and forces, but PBEsol's optical part and Born charges on that structure. For fields of 1 MV/cm, the atoms are relaxed at fixed strain under the field's forces on their zero-field Born charges, with the symmetry that the field leaves. Gaps are on a finer mesh through Γ. A hybrid's is for the r²SCAN+rVV10 structure, as PBEsol's gap there plus the hybrid's change from it on a coarse mesh. The dielectric-dependent hybrid is PBE0 with its share of exact exchange set to 1 over PBEsol's mean optical permittivity there.", "definitions": "Permittivities are relative and at fixed strain, for one domain with classical ions at 0 K, and have no part from moving walls, hopping defects or carriers. a, b and c are the conventional axes of the ideal rutile structure, as this cell deforms them. Where it shears them, values along a, b and c are along the three perpendicular directions that lie nearest to them. A mean is a third of the trace. A numerical range is for every force constant being 0.1 eV/Å² stiffer or softer, and a permittivity is given as over a value where a direction that carries a dipole is too flat to resolve. The permittivity between two fields is the change in electric displacement over the change in field, each applied to the relaxed cell. An axis's soft mode is the lowest transverse vibration that gives at least a tenth of the ions' permittivity along it, or else the one that gives most. Where several give about a tenth, a slight change in the forces can change which that is. Even with no strain, a film's plane can split equal vibrations, and so their share. A negative frequency is an imaginary one. A polar distortion is one that allows a polarisation which the ions on their ideal sites wouldn't, and may be only a dopant's off-centring. Shifts are from the nearest ideal sites, less the anions' mean shift. Their polarisation has no part from the electrons, and includes that of the atoms that move around a dopant or vacancy, which isn't ferroelectricity. Space groups hold within 0.012 Å, and coordinations are Hoppe's effective ones. A cell's framework is the bonds of the cations on Ti's sites, up to 1.3 times each one's mean length. The cell counts as its phase while it keeps most of the ideal framework's bonds, gains few others, and keeps roughly its shape, so it may be tilted, distorted, or rebuilt around a dopant.", "known_errors": ["Against measurements, where the first method is judged by marks that were set beforehand. In these checks alone, a cell with any polar distortion counts as having a 1/ε of 0, since none of the measured crystals is ferroelectric.", "1/ε of rutile, anatase, SnO₂ and GeO₂ at room temperature, in r²SCAN+rVV10, PBEsol and the LDA: 7 values are off by a mean 27%, 31% and 21%, or with signs −23%, −31% and −19% (mark 20%). That misses.", "1/ε of rutile, titanates and BaZrO₃ under 50 K, in r²SCAN+rVV10, PBEsol and the LDA: 6 values are off by a mean 32%, 49% and 31%, or with signs −27%, −49% and −2.7% (mark 20%). That misses.", "1/ε between undoped oxides or their axes, in r²SCAN+rVV10, PBEsol and the LDA: 20 changes are off by 23%, 24% and 26% of their mean size (mark 50%); the sign is right in 20, 20 and 20 of 20 (mark 80%). That passes. Scored again afterwards, with each polar cell's own permittivity: 20 changes are off by 24%, 26% and 26% of their mean size; the sign is right in 20, 19 and 20 of 20.", "1/ε with doping or alloying, in rutile, perovskites and MgO, where Al in rutile has only a sign, in r²SCAN+rVV10, PBEsol and the LDA: 7 changes are off by 132%, 122% and 136% of their mean size (mark 50%); the sign is right in 8, 5 and 7 of 10 (mark 80%). That misses. Scored again afterwards, with each polar cell's own permittivity: 7 changes are off by 62%, 72% and 63% of their mean size; the sign is right in 8, 6 and 7 of 10.", "Anatase's soft mode under strain, with no measurement on strained rutile, in r²SCAN+rVV10, PBEsol and the LDA: 3 changes are off by 113%, 121% and 62% of their mean size (mark 50%); the sign is right in 3, 3 and 3 of 3 (mark 100%). That misses.", "SrTiO₃'s permittivity between ±1 MV/cm at room temperature, from a fit that is probably extrapolated, and which of two directions in rutile a field lowers more, in r²SCAN+rVV10, PBEsol and the LDA: 1 value is off by 39%, 54% and 17%, or with signs 39%, 54% and 17% (mark 30%); the sign is right in 1, 1 and 1 of 1 (mark 100%). That misses.", "Undoped oxides' soft modes at room temperature, in r²SCAN+rVV10, PBEsol and the LDA: 11 values are off by a mean 17%, 27% and 15%, or with signs −14%, −27% and −9% (mark 15%). That misses.", "Lattice constants from rutile to RuO₂, IrO₂ and SnO₂, in r²SCAN+rVV10, PBEsol and the LDA: 6 changes are off by 10%, 17% and 16% of their mean size (mark 20%); the sign is right in 6, 6 and 6 of 6 (mark 100%). That passes.", "Undoped oxides' lattice constants at room temperature, in r²SCAN+rVV10, PBEsol and the LDA: 12 values are off by a mean 0.2%, 0.3% and 1.2%, or with signs −0.2%, −0.3% and −1.2% (mark 0.5%). That passes.", "Undoped oxides' optical permittivity, which for the first method is PBEsol's on its structure, in r²SCAN+rVV10, PBEsol and the LDA: 7 values are off by a mean 15%, 16% and 15%, or with signs 15%, 16% and 15% (mark 10%). That misses.", "Undoped oxides' gaps, mostly optical ones, in HSE06, the dielectric-dependent hybrid, r²SCAN+rVV10, PBEsol and the LDA: 18 values are off by a mean 8%, 6%, 29%, 42% and 40%, or with signs −2.6%, 3.0%, −29%, −42% and −40% (mark 10%); 11 changes are off by 38%, 20%, 38%, 48% and 43% of their mean size (mark 50%); the sign is right in 10, 11, 10, 9 and 10 of 11 (mark 80%). That passes.", "Undoped rutile TiO₂ is much too soft here. Its permittivity in r²SCAN+rVV10 is about 270 along a and 440 along c, against a measured 90 and 167 at room temperature, and 115 and 251 at 4 K (Samara and Peercy). So it probably turns polar too readily with strain or dopants. In PBEsol even the stress-free crystal distorts, by its vibration at (½, ½, ¼), which the real one doesn't.", "A ferroelectric cell's permittivity is that of one frozen domain. So a dopant or strain that makes it more polar can lower it here, and yet raise it at room temperature, by bringing the Curie point nearer. No such permittivity has a check against measurements.", "A finer k-mesh moved a soft mode's force constant by up to 0.1 eV/Å² in rutile, anatase and SrTiO₃, which is about 3% of a permittivity of 100, and 30% of one of 1,000. Equivalent axes can differ by as much. Four cases were repeated whole on finer meshes, which moved their gaps by under 1%.", "In the first 63 repeats in Quantum ESPRESSO, with other potentials, PBEsol's 1/ε differed by a median 3%. Soft crystals differed more: KTaO₃'s permittivity was about 330 here and 2,500 there, and BaO's 109 and 75.", "A doped cell is one arrangement, and not an average over them. So the arrangement, and the cell's shape, can decide the sign of a change, and of a trend with the share.", "The learned potential slightly favours polar forms. Of the first 135 cells that were searched again from another seed, two ended lower, by 1 and 4 meV per formula unit. "], "doubts": ["Some of these results are doubtful; see the notes after them."], "static_permittivity_normal_to_the_film": {"r²SCAN+rVV10": 31.6, "PBEsol": 30.0, "LDA": 34.1}, "static_permittivity_along_a_b_c": {"r²SCAN+rVV10": [31.1, 31.1, 90.5], "PBEsol": [30.7, 30.7, 97.2], "LDA": [32.4, 32.4, 92.3]}, "mean_static_permittivity": {"r²SCAN+rVV10": 50.9, "PBEsol": 52.9, "LDA": 52.3}, "principal_static_permittivities": {"r²SCAN+rVV10": [30.2, 30.5, 92.0], "PBEsol": [28.3, 31.4, 98.9], "LDA": [30.5, 33.1, 93.4]}, "optical_permittivity_along_a_b_c": {"PBEsol on the r²SCAN+rVV10 structure": [5.65, 5.65, 6.5], "PBEsol": [5.57, 5.57, 6.45], "LDA": [5.7, 5.7, 6.55]}, "normal to the film": {"static_permittivity's_numerical_range": {"r²SCAN+rVV10": [31.2, 32.1], "PBEsol": [29.6, 30.4], "LDA": [33.6, 34.6]}, "permittivity_between_fields_of_±1_MV_per_cm": {"r²SCAN+rVV10": 32.0, "PBEsol": 30.1, "LDA": 34.6}, "polarisation_gained_in_each_field_uC_per_cm2": {"r²SCAN+rVV10": [2.9, 2.59], "PBEsol": [2.69, 2.46], "LDA": [3.19, 2.77]}, "energy_stored_in_each_field_J_per_cm3": {"r²SCAN+rVV10": [1.48, 1.27], "PBEsol": [1.37, 1.21], "LDA": [1.64, 1.36]}}, "soft_mode_along_a_b_c_per_cm": {"r²SCAN+rVV10": [271, 271, 122], "PBEsol": [261, 261, 118], "LDA": [267, 267, 121]}, "its_share_of_the_ions'_permittivity": {"r²SCAN+rVV10": [0.24, 0.24, 0.67], "PBEsol": [0.21, 0.21, 0.72], "LDA": [0.17, 0.17, 0.57]}, "the_cell's_lowest_and_highest_optical_vibration_per_cm": {"PBEsol": [71, 842]}, "gap_eV": {"r²SCAN+rVV10": 2.58, "PBEsol": 2.21, "LDA": 2.17, "HSE06": 3.85, "dielectric-dependent hybrid": 3.82}, "dielectric-dependent_hybrid's_share_of_exact_exchange": 0.169, "space_group": {"r²SCAN+rVV10": "Cm, whose arrangement is itself polar", "PBEsol": "Cm, whose arrangement is itself polar", "LDA": "Cm, whose arrangement is itself polar"}, "a_b_c_A": {"r²SCAN+rVV10": [4.498, 4.498, 3.03], "PBEsol": [4.509, 4.509, 3.021], "LDA": [4.467, 4.467, 3.003]}, "angles_deg": {"r²SCAN+rVV10": [89.6, 89.6, 88.4], "PBEsol": [89.6, 89.6, 88.1], "LDA": [89.7, 89.7, 88.3]}, "volume_per_formula_unit_A3": {"r²SCAN+rVV10": 30.63, "PBEsol": 30.7, "LDA": 29.94}, "mean_polar_shift_of_Ti_along_a_b_c_A": {"r²SCAN+rVV10": [-0.037, -0.037, 0.063], "PBEsol": [-0.043, -0.043, 0.066], "LDA": [-0.034, -0.034, 0.057]}, "polarisation_of_the_ions'_shifts_by_formal_charges_uC_per_cm2": {"r²SCAN+rVV10": 13.7, "PBEsol": 15.1, "LDA": 12.9}, "as_a_film": {"normal_along_a_b_c": [0.71, 0.71, -0.01], "electrode's_a_c_A": {"r²SCAN+rVV10": [4.466, 3.106], "PBEsol": [4.466, 3.094], "LDA": [4.43, 3.077]}, "strain_of_a_c_that_sets_the_plane_percent": {"r²SCAN+rVV10": [-0.75, 2.58], "PBEsol": [-0.9, 2.48], "LDA": [-0.82, 2.57]}, "mean_stress_in_the_plane_GPa": {"r²SCAN+rVV10": 4.2, "PBEsol": 3.3, "LDA": 4.1}, "energy_over_the_stress-free_cell_meV_per_formula_unit": {"r²SCAN+rVV10": 19.8, "PBEsol": 16.9, "LDA": 19.1}}, "what_explains_them_in_r²SCAN+rVV10": {"by_element": {"Al": {"mean_bond_A": 1.881, "shortest_bond_A": 1.792, "coordination": 5.5, "largest_shift_A": 0.3, "mean_PBEsol_born_charge_along_a_b_c_e": [3.48, 3.48, 3.51]}, "Ti": {"mean_bond_A": 1.933, "shortest_bond_A": 1.763, "coordination": 5.3, "largest_shift_A": 0.43, "mean_PBEsol_born_charge_along_a_b_c_e": [5.25, 5.25, 6.3]}, "O": {"largest_shift_A": 0.28, "mean_PBEsol_born_charge_along_a_b_c_e": [-2.56, -2.56, -2.99]}}, "framework's_bonds": {"ideal": 45, "lost": 0, "new": 0}, "cations_on_the_sites_beside_each_anion_vacancy": ["Al Ti Ti"], "valence_edge": {"over_the_mean_potential_at_the_oxygen_cores_eV": 122.67, "elements'_shares": {"O": 0.98}}, "conduction_edge": {"over_the_mean_potential_at_the_oxygen_cores_eV": 125.25, "elements'_shares": {"Ti": 0.9, "O": 0.09}}}, "changes": {"from": "rutile TiO₂ with 2 Al for Ti and 1 O vacancy in 8 formula units, in the lowest arrangement found, as a (110) film at 0% biaxial strain", "1000 over the static permittivity normal to the film": {"r²SCAN+rVV10": -1.0, "PBEsol": -1.3, "LDA": 0.6, "methods_agree_on_the_sign": "no"}, "1000 over the mean static permittivity": {"r²SCAN+rVV10": -4.1, "PBEsol": -3.1, "LDA": -4.0, "methods_agree_on_the_sign": "yes"}, "the permittivity between fields of ±1 MV/cm normal to the film": {"r²SCAN+rVV10": 0.8, "PBEsol": 1.2, "LDA": -1.2, "methods_agree_on_the_sign": "no"}, "the gap, in eV": {"r²SCAN+rVV10": 0.01, "PBEsol": 0.04, "LDA": 0.03, "HSE06": 0.05, "dielectric-dependent hybrid": 0.04, "methods_agree_on_the_sign": "too close to tell"}}, "r²SCAN+rVV10_structure": {"cell_A": [[4.562, 4.562, 0.033], [4.433, -4.433, 0.0], [-4.52, -0.087, -6.077]], "fractional_positions": {"Al": "0.3683 0.8675 0.7350; 0.8744 0.3967 0.7934", "Ti": "0.1037 0.6322 0.2643; 0.3222 0.2521 0.5041; 0.5817 0.1003 0.2007; 0.9823 0.9951 0.9903; 0.7356 0.7507 0.5013; 0.4690 0.4933 0.9866", "O": "0.3697 0.1735 0.7385; 0.3697 0.5651 0.7385; 0.0561 0.7528 0.5056; 0.4510 0.7534 0.5067; 0.1364 0.3213 0.2611; 0.1364 0.9399 0.2611; 0.1921 0.4995 0.9991; 0.8812 0.0822 0.7569; 0.8812 0.6747 0.7569; 0.6078 0.2565 0.5131; 0.6281 0.4256 0.2540; 0.2927 0.9887 0.9774; 0.6846 0.9934 0.9867; 0.6281 0.8284 0.2540; 0.8026 0.5072 0.0144"}}, "notes_on_the_results": {"doubts": ["Since the film keeps the shear of its dopants' order, lengths in its plane differ by up to 1.5% in r²SCAN+rVV10 from those of an unsheared film on that electrode, whose permittivity could differ by tens of percent.", "In PBEsol the cell is polar, so its permittivity may be a frozen ferroelectric's, and far from that at room temperature."]}, "run_times": ["a search with the learned potential PET-MAD, 3 runs (12 to 23 atoms): 31 to 105 s each on 16 vCPUs (AMD EPYC, Intel Xeon).", "a search with the learned potential PET-MAD (23 atoms): 110 s on 32 vCPUs (Intel Xeon).", "PBEsol relaxation in VASP, 11 runs (12 to 23 atoms): 138 to 295 s each on 16 vCPUs (AMD EPYC, Intel Xeon).", "PBEsol forces on displaced atoms in VASP, 12 runs (23 atoms): 676 to 1,608 s each on 16 vCPUs (AMD EPYC, Intel Xeon).", "r²SCAN+rVV10 relaxation in VASP, 3 runs (12 to 23 atoms): 784 to 988 s each on 16 vCPUs (AMD EPYC, Intel Xeon).", "PBEsol permittivity and Born charges by perturbation theory in VASP, 3 runs (23 atoms): 562 to 1,410 s each on 16 vCPUs (AMD EPYC).", "r²SCAN+rVV10 forces on displaced atoms in VASP, 9 runs (23 atoms): 556 to 821 s each on 16 vCPUs (AMD EPYC, Intel Xeon).", "r²SCAN+rVV10 relaxation under constant forces in VASP, 2 runs (23 atoms): 998 to 1,430 s each on 16 vCPUs (AMD EPYC).", "r²SCAN+rVV10 levels on a fine mesh in VASP (23 atoms): 396 s on 16 vCPUs (AMD EPYC).", "PBEsol relaxation under constant forces in VASP, 2 runs (23 atoms): 217 to 252 s each on 16 vCPUs (AMD EPYC).", "PBEsol levels on a fine mesh in VASP, 3 runs (23 atoms): 137 to 318 s each on 16 vCPUs (AMD EPYC, Intel Xeon).", "LDA relaxation in VASP, 3 runs (12 to 23 atoms): 231 to 507 s each on 16 vCPUs (AMD EPYC, Intel Xeon).", "LDA forces on displaced atoms in VASP, 3 runs (23 atoms): 158 to 824 s each on 16 vCPUs (AMD EPYC).", "LDA permittivity and Born charges by perturbation theory in VASP (23 atoms): 814 s on 16 vCPUs (Intel Xeon).", "LDA relaxation under constant forces in VASP, 2 runs (23 atoms): 207 to 265 s each on 16 vCPUs (AMD EPYC).", "LDA levels on a fine mesh in VASP (23 atoms): 241 s on 16 vCPUs (AMD EPYC).", "HSE06 single point in VASP, 2 runs (23 atoms): 455 to 493 s each on 32 vCPUs (AMD EPYC, Intel Xeon).", "dielectric-dependent hybrid single point in VASP (23 atoms): 605 s on 32 vCPUs (AMD EPYC)."]}